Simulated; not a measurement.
{"material": "amorphous SiO₂/largely crystalline HfO₂ with an oxide layer of 75% Ce and 25% Nb", "family": "dipole layers between amorphous silica and largely crystalline hafnia", "design": {"dopant": "Nb", "codopant": "Ce", "share": 75}, "added_cations_1e14_per_cm2": {"Ce": 5.44, "Nb": 1.81}, "method": "Learned potentials made this structure. NEP89 quenched the two films, and PET-MAD relaxed them, and then, with every mass set to 25 u, melted the middle of the stack at 5000 K, held it at 3200 K for 4.5 ps, cooled it to 1400 K in 9 ps and then to 100 K, and relaxed it. r²SCAN at 500 eV (PAW, Γ point, dipole correction) then relaxed it for up to 12 steps, towards 0.12 eV/Å. Atoms tagged 0 stayed where the potentials put them, and those tagged 2 moved as one body. The undoped stacks' and crystalline oxides' values were calculated beforehand in the DFT code, with the same PAW files. A threshold shift is the vacuum step of a blank, which is the same stack with a layer of HfO₂, less this stack's.", "check_against_measurements": "This method missed its check: for six elements, differences between mean shifts were 0.32 V off, where 0.25 was allowed and predicting no change gives 0.44. That supports a large change's direction, and not its size. The other quantities are unchecked. No measured shift was compared for Ce. No measured shift was compared for Nb.", "limits": "There is no silicon channel, gate metal or fixed charge, and the layer was put at the interface by hand. The potentials have no explicit long-range electrostatics. PET-MAD's energies favour large dipoles more than r²SCAN's do, so it probably exaggerates differences between layers. The slab's free faces can set its gap. The melt's height is fixed by an assumed volume for each oxide, which the added thickness mostly repeats.", "note": "This is one small glass. Its step scatters from glass to glass by 0.6 to 1.2 V, depending on the layer, so only the mean of many is a prediction. A state's shares are as the DFT code divides it among the atoms, and another division would give other shares.", "zero_of_the_shifts": "The blank only adds HfO₂ to HfO₂, which should shift nothing, yet its vacuum step lies 0.26 ± 0.05 V from that of the stack with no layer, for an unknown cause. So the zero of these shifts is unsure by about that much, and those from the blank were mostly more negative than the measured ones.", "threshold_shift_of_all_cells_V": {"mean": -0.548, "standard_error": 0.058, "cells": 121, "mean_from_the_stack_with_no_layer": -0.285}, "r2SCAN": {"vacuum_step_hafnia_less_silica_eV": -1.114, "slab_gap_eV": 1.456, "highest_filled_state_shares": {"O": 0.95, "Si": 0.0, "Hf": 0.04, "Nb": 0.0, "Ce": 0.01}, "lowest_empty_state_shares": {"O": 0.03, "Si": 0.0, "Hf": 0.0, "Nb": 0.0, "Ce": 0.97}, "threshold_shift_V": 0.38, "largest_force_left_eV_per_angstrom": 0.09, "dopants": {"Ce": {"effective_coordination_number": 4.69, "oxygen_bond_angstrom": 2.218, "share_of_its_oxygens_on_Si": 0.32, "share_of_its_oxygens_on_Hf": 0.6}, "Nb": {"effective_coordination_number": 5.31, "oxygen_bond_angstrom": 1.977, "share_of_its_oxygens_on_Si": 0.17, "share_of_its_oxygens_on_Hf": 0.67}}, "Si_O_Si_bridges": 42, "oxygens_on_one_Si": 12, "O_O_bonds": 0}, "structure_from_the_learned_potentials": {"cell_angstrom": [10.5, 10.5, 30.0], "elements": "O O Si O O O O O O O Si O O O Si Si O O Si Si O O Si Si O O Si O Si Si O Si Si Si Si Si O Si Si O Si O Si O O O O O Si O O O O O O Si O O O O O O O Si O O Si O O O O O O Hf Hf Hf O O O Hf O O O O O Hf O O O Hf Hf Hf O O O Hf O O O O O Hf O O O O O O O Hf O O O O Hf O Hf O O Hf Hf O O O Hf O O O O O Hf O Hf Hf Hf Hf O Hf O O O Hf O Hf O O O O O Nb O O O O O O Ce O Ce Ce Nb O Ce Ce Ce O O O O", "tags": "1010001011010010111101101000001110001111111110101111000010000010000101112211222121112211111212222121121221212212111112122111222222211112111222211111111111111111111111111", "positions_angstrom": [[8.606, 8.566, 10.322], [10.096, 2.97, 6.303], [0.944, 9.606, 11.486], [10.276, 7.886, 8.426], [8.275, 9.634, 7.783], [0.673, 5.413, 7.545], [8.243, 5.27, 10.511], [6.567, 9.819, 5.638], [1.174, 6.16, 9.937], [7.533, 0.21, 11.049], [7.968, 6.648, 6.652], [1.815, 3.232, 13.99], [10.433, 0.871, 7.848], [6.603, 4.826, 8.644], [4.57, 7.573, 10.956], [10.237, 1.318, 6.293], [4.483, 8.751, 12.085], [7.834, 1.605, 13.167], [7.336, 1.696, 11.613], [1.795, 6.552, 11.385], [8.426, 7.992, 5.796], [3.825, 0.526, 10.692], [4.898, 3.442, 11.859], [3.906, 7.888, 8.202], [3.435, 6.47, 11.314], [9.047, 0.356, 5.669], [1.273, 0.52, 8.679], [5.052, 3.951, 6.823], [8.095, 9.594, 6.17], [8.754, 8.41, 8.735], [5.709, 4.57, 11.096], [9.709, 5.212, 17.166], [3.369, 1.96, 10.056], [2.573, 0.771, 6.139], [4.541, 2.48, 7.273], [5.128, 10.182, 6.303], [1.32, 8.075, 11.637], [8.31, 2.166, 14.624], [8.413, 9.485, 11.661], [7.631, 8.91, 12.935], [6.665, 5.46, 10.172], [2.117, 10.326, 12.456], [3.795, 10.263, 12.129], [3.446, 3.093, 11.208], [1.234, 5.725, 12.631], [2.347, 10.496, 7.574], [3.126, 5.48, 15.242], [4.578, 6.407, 8.053], [9.108, 3.87, 10.28], [10.15, 3.794, 11.511], [6.027, 6.938, 10.574], [8.071, 2.656, 10.568], [7.896, 7.128, 8.221], [5.435, 1.147, 6.985], [3.135, 2.264, 6.477], [9.962, 4.317, 7.265], [4.653, 3.87, 13.382], [4.354, 2.448, 8.88], [2.32, 7.533, 7.963], [6.473, 6.124, 6.295], [8.878, 5.3, 6.542], [1.109, 0.936, 5.458], [4.092, 8.44, 9.676], [0.96, 6.769, 8.439], [9.624, 3.639, 8.712], [4.681, 8.892, 7.188], [5.628, 5.337, 7.446], [1.882, 1.838, 9.423], [3.78, 10.468, 5.379], [9.967, 9.953, 12.057], [4.622, 0.364, 13.349], [1.015, 10.002, 9.91], [5.836, 5.7, 22.61], [7.09, 2.198, 24.192], [6.907, 3.603, 16.692], [8.753, 9.118, 20.275], [8.559, 5.702, 22.797], [5.836, 2.199, 22.609], [5.798, 0.449, 24.566], [5.396, 9.088, 20.312], [5.797, 7.455, 24.566], [9.942, 2.098, 14.573], [5.624, 8.312, 18.352], [6.539, 5.485, 16.973], [0.544, 3.951, 24.558], [9.675, 7.45, 23.085], [2.011, 0.468, 21.041], [9.831, 7.512, 21.039], [7.119, 7.908, 20.576], [1.698, 9.098, 20.557], [3.654, 5.748, 20.196], [7.093, 9.197, 24.192], [6.527, 2.294, 18.347], [3.311, 2.201, 22.806], [5.839, 9.196, 22.608], [9.673, 3.95, 23.084], [0.544, 0.45, 24.559], [8.502, 5.931, 19.479], [8.56, 9.2, 22.798], [3.688, 2.122, 19.185], [5.793, 2.115, 11.692], [4.423, 7.453, 23.096], [3.431, 6.098, 18.272], [8.24, 7.449, 24.615], [2.985, 3.951, 24.618], [4.443, 7.43, 21.067], [5.797, 3.953, 24.567], [7.197, 3.41, 20.632], [8.238, 3.95, 24.61], [1.836, 9.199, 24.191], [0.22, 9.182, 19.237], [0.543, 7.45, 24.559], [5.214, 0.271, 17.113], [8.965, 6.653, 16.993], [3.741, 1.69, 17.18], [4.453, 3.841, 20.98], [5.555, 2.222, 20.256], [0.587, 5.694, 22.602], [0.19, 5.048, 15.853], [1.837, 5.698, 24.19], [7.092, 5.7, 24.191], [3.277, 1.66, 15.126], [4.818, 0.48, 21.022], [8.29, 8.768, 18.33], [9.674, 0.451, 23.086], [3.308, 9.203, 22.806], [2.984, 0.451, 24.621], [3.309, 5.702, 22.804], [0.583, 2.198, 22.604], [8.24, 0.449, 24.613], [4.425, 0.451, 23.097], [9.331, 0.429, 20.964], [2.076, 5.495, 16.966], [7.229, 5.377, 20.862], [7.129, 6.878, 18.245], [4.425, 3.953, 23.094], [3.387, 9.199, 19.401], [2.146, 2.352, 20.549], [6.903, 10.476, 19.603], [0.586, 9.196, 22.604], [8.557, 2.2, 22.797], [1.838, 2.2, 24.19], [2.983, 7.451, 24.619], [0.302, 5.729, 20.38], [7.437, 9.391, 16.145], [8.837, 3.897, 17.559], [7.402, 1.466, 15.787], [8.902, 0.822, 17.912], [2.555, 3.497, 16.828], [3.516, 3.702, 14.896], [0.106, 9.843, 15.365], [1.622, 7.611, 16.859], [4.69, 8.555, 15.373], [9.707, 4.11, 21.0], [0.616, 2.26, 19.354], [0.407, 5.416, 18.319], [0.038, 4.29, 13.58], [1.979, 4.466, 20.455], [10.245, 8.69, 17.081], [1.355, 0.876, 14.842], [7.207, 0.105, 17.599], [5.814, 5.727, 19.583], [9.091, 2.304, 19.603], [6.136, 9.697, 14.432], [3.7, 8.704, 17.256], [1.931, 7.018, 20.495], [2.414, 0.161, 16.936], [7.959, 3.74, 14.853], [4.993, 3.155, 16.114]]}, "structure_after_r2SCAN": {"cell_angstrom": [10.5, 10.5, 30.0], "elements": "O O Si O O O O O O O Si O O O Si Si O O Si Si O O Si Si O O Si O Si Si O Si Si Si Si Si O Si Si O Si O Si O O O O O Si O O O O O O Si O O O O O O O Si O O Si O O O O O O Hf Hf Hf O O O Hf O O O O O Hf O O O Hf Hf Hf O O O Hf O O O O O Hf O O O O O O O Hf O O O O Hf O Hf O O Hf Hf O O O Hf O O O O O Hf O Hf Hf Hf Hf O Hf O O O Hf O Hf O O O O O Nb O O O O O O Ce O Ce Ce Nb O Ce Ce Ce O O O O", "tags": "1010001011010010111101101000001110001111111110101111000010000010000101112211222121112211111212222121121221212212111112122111222222211112111222211111111111111111111111111", "positions_angstrom": [[8.632, 8.523, 10.324], [10.096, 2.97, 6.303], [0.994, 9.604, 11.469], [10.276, 7.886, 8.426], [8.275, 9.634, 7.783], [0.673, 5.413, 7.545], [8.281, 5.286, 10.497], [6.567, 9.819, 5.638], [1.187, 6.158, 9.937], [7.625, 0.2, 10.967], [7.968, 6.648, 6.652], [1.988, 3.228, 13.938], [10.433, 0.871, 7.848], [6.603, 4.826, 8.644], [4.608, 7.567, 10.933], [10.237, 1.318, 6.293], [4.522, 8.742, 12.061], [7.868, 1.602, 13.086], [7.394, 1.678, 11.524], [1.848, 6.555, 11.361], [8.426, 7.992, 5.796], [3.838, 0.496, 10.625], [4.981, 3.39, 11.794], [3.906, 7.888, 8.202], [3.482, 6.451, 11.274], [9.047, 0.356, 5.669], [1.273, 0.52, 8.679], [5.052, 3.951, 6.823], [8.095, 9.594, 6.17], [8.754, 8.41, 8.735], [5.755, 4.568, 11.077], [9.943, 5.242, 17.064], [3.372, 1.948, 10.044], [2.573, 0.771, 6.139], [4.541, 2.48, 7.273], [5.128, 10.182, 6.303], [1.399, 8.081, 11.627], [8.46, 2.164, 14.499], [8.478, 9.486, 11.623], [7.684, 8.959, 12.907], [6.702, 5.469, 10.158], [2.173, 10.335, 12.422], [3.846, 10.252, 12.066], [3.493, 3.063, 11.216], [1.314, 5.738, 12.628], [2.347, 10.496, 7.574], [3.322, 5.499, 15.133], [4.578, 6.407, 8.053], [9.152, 3.897, 10.271], [10.213, 3.819, 11.483], [6.071, 6.946, 10.56], [8.139, 2.672, 10.537], [7.896, 7.128, 8.221], [5.435, 1.147, 6.985], [3.135, 2.264, 6.477], [9.962, 4.317, 7.265], [4.865, 3.77, 13.346], [4.354, 2.448, 8.88], [2.32, 7.533, 7.963], [6.473, 6.124, 6.295], [8.878, 5.3, 6.542], [1.109, 0.936, 5.458], [4.111, 8.441, 9.669], [0.96, 6.769, 8.439], [9.624, 3.639, 8.712], [4.681, 8.892, 7.188], [5.628, 5.337, 7.446], [1.877, 1.838, 9.43], [3.78, 10.468, 5.379], [10.02, 9.942, 12.036], [4.681, 0.398, 13.251], [1.032, 9.984, 9.893], [6.179, 5.784, 22.454], [7.433, 2.282, 24.035], [7.105, 3.649, 16.572], [9.055, 9.192, 20.114], [8.902, 5.786, 22.641], [6.179, 2.283, 22.453], [6.141, 0.533, 24.41], [5.708, 9.159, 20.174], [6.14, 7.539, 24.41], [10.084, 2.053, 14.422], [5.936, 8.418, 18.205], [6.775, 5.535, 16.82], [0.887, 4.035, 24.402], [10.018, 7.534, 22.928], [2.33, 0.522, 20.899], [10.173, 7.6, 20.876], [7.438, 7.972, 20.43], [1.963, 9.161, 20.418], [3.981, 5.827, 20.058], [7.436, 9.281, 24.035], [6.797, 2.346, 18.236], [3.654, 2.285, 22.65], [6.182, 9.279, 22.452], [10.016, 4.034, 22.927], [0.887, 0.534, 24.403], [8.785, 6.006, 19.309], [8.903, 9.283, 22.642], [3.95, 2.222, 19.104], [5.846, 2.06, 11.537], [4.766, 7.537, 22.94], [3.701, 6.165, 18.127], [8.583, 7.532, 24.458], [3.328, 4.034, 24.462], [4.772, 7.507, 20.914], [6.14, 4.037, 24.41], [7.521, 3.488, 20.472], [8.581, 4.034, 24.454], [2.178, 9.283, 24.035], [0.52, 9.247, 19.054], [0.886, 7.534, 24.403], [5.439, 0.337, 17.019], [9.212, 6.68, 16.82], [3.957, 1.731, 17.118], [4.811, 3.968, 20.84], [5.831, 2.321, 20.131], [0.93, 5.778, 22.446], [0.422, 5.037, 15.757], [2.18, 5.782, 24.034], [7.435, 5.784, 24.035], [3.52, 1.683, 15.068], [5.149, 0.556, 20.862], [8.585, 8.8, 18.171], [10.017, 0.535, 22.929], [3.651, 9.287, 22.65], [3.327, 0.535, 24.465], [3.652, 5.786, 22.648], [0.926, 2.282, 22.448], [8.583, 0.533, 24.457], [4.768, 0.535, 22.941], [9.663, 0.506, 20.793], [2.323, 5.51, 16.871], [7.546, 5.462, 20.713], [7.392, 6.933, 18.083], [4.768, 4.037, 22.938], [3.678, 9.267, 19.279], [2.358, 2.411, 20.434], [7.252, 10.52, 19.484], [0.928, 9.28, 22.448], [8.9, 2.283, 22.641], [2.18, 2.284, 24.034], [3.326, 7.534, 24.463], [0.633, 5.802, 20.254], [7.62, 9.407, 16.011], [9.056, 3.935, 17.442], [7.557, 1.484, 15.668], [9.135, 0.863, 17.72], [2.736, 3.517, 16.746], [3.681, 3.706, 14.811], [0.366, 9.815, 15.188], [1.855, 7.629, 16.735], [4.799, 8.654, 15.277], [10.025, 4.187, 20.839], [0.883, 2.338, 19.188], [0.648, 5.469, 18.198], [0.148, 4.268, 13.555], [2.308, 4.54, 20.302], [10.497, 8.688, 16.932], [1.589, 0.896, 14.797], [7.445, 0.118, 17.479], [6.126, 5.815, 19.43], [9.34, 2.371, 19.444], [6.26, 9.831, 14.369], [3.917, 8.735, 17.174], [2.261, 7.096, 20.348], [2.59, 0.215, 16.851], [8.176, 3.753, 14.723], [5.183, 3.206, 16.079]]}, "run_times": ["melt and quench of 2 cells with the learned potential PET-MAD, 64 runs (169 atoms): 2,095 to 5,695 s each on 4 vCPUs (AMD EPYC, Intel Xeon).", "r²SCAN relaxation, 127 runs (169 atoms): 546 to 6,864 s each on 16 vCPUs (AMD EPYC, Intel Xeon).", "HSE06 single point, 4 runs (169 atoms): 672 to 1,962 s each on 16 vCPUs (AMD EPYC, Intel Xeon).", "r²SCAN relaxation, with no result as it passed its time limit: 21,604 s on 16 vCPUs (Intel Xeon)."]}